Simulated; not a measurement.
{"formula": "SrIn2Cl4", "space_group": "C2/m", "property": "electric field gradients and quadrupole couplings", "method": {"name": "r²SCAN+rVV10", "program": "dft", "known_error": "In our tests on 74 crystals, 83 quadrupole couplings of various elements lay typically 10% from the measured ones, and within 25% four times in five, though small ones can be far off."}, "notes": ["The gradients are for atoms at rest. Vzz is the tensor's principal value of largest size. A coupling is the size of eQVzz/h, for the isotope's tabulated quadrupole moment Q (Stone, IAEA, INDC(NDS)-0833, 2021). A site's number counts its element's sites in the structure's order.", "Spin–orbit coupling is left out, which can move the gradients at and beside In. In our tests it moved some heavy elements' by next to nothing, and Bi's in Bi₂Se₃ by over half.", "The remaining notes are on the crystal's structure and ground state.", "The gap of a halide in r²SCAN+rVV10 is typically 25 to 35% too narrow, by our tests."], "values": {"sites": {"Sr": {"Vzz_1e21_V_per_m2": 2.22, "asymmetry": 0.53, "isotope": "87Sr", "quadrupole_coupling_size_MHz": 16.4, "highest_NQR_line_MHz": 2.67}, "In": {"Vzz_1e21_V_per_m2": -4.46, "asymmetry": 0.59, "isotope": "115In", "quadrupole_coupling_size_MHz": 83.2, "highest_NQR_line_MHz": 13.5}, "Cl1": {"Vzz_1e21_V_per_m2": 1.64, "asymmetry": 0.79, "Vzz_axis": "at 22° to its shortest bond (to Sr)", "isotope": "35Cl", "quadrupole_coupling_size_MHz": 3.24, "highest_NQR_line_MHz": 1.78}, "Cl2": {"Vzz_1e21_V_per_m2": -2.07, "asymmetry": 0.37, "Vzz_axis": "at 82° to its shortest bond (to Sr)", "isotope": "35Cl", "quadrupole_coupling_size_MHz": 4.08, "highest_NQR_line_MHz": 2.09}}}, "structure": {"cell": {"a": 14.768, "b": 4.236, "c": 8.093, "beta": 117.23}, "sites": [["Sr", "2a", 0, 0, 0], ["In", "4i", 0.1348, 0, 0.5772], ["Cl", "4i", 0.2087, 0, 0.2839], ["Cl", "4i", 0.4699, 0, 0.2112]], "relaxed_in": "r²SCAN+rVV10", "starting_structure": "a calculated one from the Alexandria database"}, "ground_state": {"method": "r²SCAN+rVV10", "program": "dft", "energy_above_hull_meV_per_atom": 83, "magnetic_order": "none"}, "notes_on_the_results": {"notes": ["By Löwdin's projections, Cl1's p orbital along the axis of Vzz holds 1.79 electrons, and the two across it 1.83 each on average; Cl2's p orbital along the axis of Vzz holds 1.86 electrons, and the two across it 1.82 each on average. These counts move charge from anions to cations, so they compare only between sites with like neighbours, and to about 0.03 electron. In our tests an imbalance of under 0.2 electron followed the gradient poorly.", "The remaining notes are on the crystal's structure and ground state.", "The crystal's relaxation began in space group P-1 with 7 atoms in the primitive cell, and ended within 0.03 Å of the higher symmetry of space group C2/m."]}, "run_times": {"this_property": ["r²SCAN+rVV10 single point with electric field gradients (7 atoms, 200 k-points): 10 s on 16 vCPUs (Intel Xeon).", "r²SCAN+rVV10 single point (7 atoms, 200 k-points): 10 s on 16 vCPUs (Intel Xeon).", "Together these used 5.3 vCPU-minutes."]}}